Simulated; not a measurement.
{"what": "Modifying a surface, as before an etch: added F, on bare AlN(10-10)", "coverage": "18 F atoms in the cell, which is 19.4 per nm², or 3 for each (1×1) cell of the unreconstructed face", "series": "The coverage changes, through 2, 4, 6, 8, 12 and 18 in the cell.", "method": "Plane-wave PAW DFT in our DFT code, with a smooth cutoff centred on 570 eV, a Γ-centred 2×2 mesh, a dipole correction, and Gaussian smearing of 0.02 eV, extrapolated to zero. Slabs and gases were relaxed in r²SCAN+rVV10. RPBE, rev-vdW-DF2 and HSE06 are single points on the r²SCAN+rVV10 structures and lattice, and of those only rev-vdW-DF2 has dispersion. The cell keeps the untreated lattice, so a modified layer can be strained. Energies have no zero-point, thermal or spin–orbit terms, and none is a barrier. Each slab's energy had a search for lower electronic states, spin-polarised ones included (a lighter one in HSE06). Each gas is the lowest of a few shapes, in each functional's own lowest spin, which needn't be the measured ground state.", "starting_surface": "Al₄₈N₄₈, over 92.6 Å². The slab was cut from the bulk crystal, with 4 bilayers and a bare, relaxed back. The lowest 2 are held.", "search": "Basin hopping with short anneals, on the learned potentials PET-MAD-XS and PET-MAD-S (1.6), which have no spin, tried 20,217 structures, with the added atoms on the surface, in its bonds and beneath it. From the lowest, 400 more were tried on another learned potential. In at least one round the lowest there didn't count, as part of its layer had come off or stood too high. The lowest structures on like materials, at a neighbouring coverage (after a further search) and with other added elements were also tried here, first on a learned potential. The surface's own atoms could move, but none was added or lost. A structure didn't count if a molecule had come off, if two like added atoms had bonded, if one lay among the held atoms, or if it stood over 6 Å above the starting top. DFT calculated 20 of them and relaxed 7, with PET-MAD-S choosing the optimiser's steps. DFT ranked them without spin, apart from the few that had a search for lower states, and then tried 7 of the others again with spin. The lowest in this cell needn't be the real surface's form, nor one that it can reach.", "known_errors": "This surface's values haven't been checked against measurements. On elemental metals, r²SCAN+rVV10 overbound 14 measured adatoms by a mean 12% of their bonds (0.41 eV), and RPBE erred by 5%. Against nine measured enthalpies of reactions among main-group gases, the bare electronic energies were off by a mean 2% (0.16 eV) in r²SCAN+rVV10, 8% in RPBE, 5% in rev-vdW-DF2 and 2% in HSE06. Against four of tungsten's fluorides, which also lack spin–orbit coupling, r²SCAN+rVV10 overbound by a mean 7% (0.9 eV). Removal energies haven't been checked against measurements, and aren't etch rates. They can jump by several eV between coverages, with how well the hole heals. Of about 1,600 whose remaining atoms another calculation also reached, a fifth were over 10% lower with the rest in its lowest known form. RPBE's removal energies can be far below the others'. In one test each on Si, TiN and HfO₂, relaxing the slabs in RPBE at its own volume raised them by 1, 5 and 19% (up to 0.65 eV), which closed under a fifth of that difference. A second search, twice as hard and from another seed, ended over 0.05 eV a cell above or below the first in 3 of 78 plain overlayers, and in 33 of 76 rebuilt layers. Those 33 differed by a median 3% of the mean reaction energy (0.04 eV), and four by over 10%. On the same structures and one k-point, VASP differed from our DFT code by a mean 0.7% in both 173 reaction energies (0.01 eV) and 100 removal energies (0.03 eV). Lower structures can still have been missed. A rebuilt layer's shift of levels depends on the structure that its search ended in, which all the methods share. In 76 such layers a second search moved it by a mean 22% (0.24 eV) in r²SCAN+rVV10, and by up to 2 eV, with a change of sign. It moved 78 plain overlayers' shifts by a mean 4%, and seven of those by 0.05 to 0.5 eV.", "lowest_structure_in_r²SCAN+rVV10": "Back bonds broken in the cell: 21. Added atoms that lie beneath a neighbour: 2. Atoms other than H, N, O, S and halogens that lie over 1.2 Å from the starting places that they best match: 4 Al (up to 3.9 Å; 4 lifted by over 1.5 Å, and at most 2.6). New bonds among the surface's own atoms: 5 N–N and 3 Al–N. DFT also reached a lower structure, which doesn't count, as N₂ had come off it. The lowest that doesn't count lies 2.19 eV a cell below this one (3% of the first reaction's size). Formed, and still on the surface: 2 N₃.", "reaction_energies_eV (negative is downhill)": [{"reaction": "1/2 F₂(g) → F(surface)", "mean_from_the_starting_surface": {"r²SCAN+rVV10": -3.94, "RPBE": -3.42, "rev-vdW-DF2": -3.71, "HSE06": -3.75}, "methods_on_its_sign": "they agree", "mean_from_12_to_18_in_the_cell": {"r²SCAN+rVV10": -3.55, "RPBE": -2.87, "rev-vdW-DF2": -3.3, "HSE06": -3.28}}, {"reaction": "F(g) → F(surface)", "mean_from_the_starting_surface": {"r²SCAN+rVV10": -4.8, "RPBE": -4.4, "rev-vdW-DF2": -4.89, "HSE06": -4.52}, "methods_on_its_sign": "they agree"}, {"reaction": "HF(g) → F(surface) + 1/2 H₂(g)", "mean_from_the_starting_surface": {"r²SCAN+rVV10": -1.13, "RPBE": -0.72, "rev-vdW-DF2": -1.0, "HSE06": -0.84}, "methods_on_its_sign": "they agree"}], "taking_off_an_atom": {"about": "The energy to take one atom of the surface into the gas, alone or with ligands from within 5 Å. PET-MAD-S ranked up to 12 unlike atoms that have enough within that reach, mostly with only their own and the nearest others, and DFT relaxed what the easiest of those left behind. That had no further search, so each value is an upper bound on its reaction's energy in this cell. A lone atom was taken from a modified site. Bonds and moves are net changes, since a like atom can drop into the hole. Only these products were tried.", "from_this_surface": [{"leaves_as": "AlF₃(g)", "its_unpaired_electrons_in_r²SCAN+rVV10": 0, "energy_eV": {"r²SCAN+rVV10": 3.42, "RPBE": 1.31, "rev-vdW-DF2": 2.71, "HSE06": 2.46}, "methods_on_the_sign": "they agree", "bonds_cut": {"Al–F": 7}, "net_bonds_gained_by_the_rest": {"Al–F": 1}, "its_ligands": "It had 3 of its 3 ligands, but by the net change it left 1 of those behind, and took 1 from other atoms.", "atoms_tried": 9, "largest_move_of_the_rest_Å": 2.02}]}, "the_modified_layer": {"about": "All in r²SCAN+rVV10, as means over each group. For the surface's own atoms, two numbers are the values before and after the modification. Bonds are judged by distance. A back bond joins two of the starting surface's atoms, other than H and terminal groups, and counts as broken once it's 25% longer, its N is within 1.2 Å of another, or another atom has gone into it. ICOHP (more negative for a stronger covalent bond, and not a bond energy) and the bond order ICOBI come from our DFT code's own, still provisional projection, and compare only between bonds of the same elements. Bader's charges are left out where their basins are in doubt. Löwdin's depend on the projection, and show only trends.", "added_atoms": [{"atoms": "13 F, bonded to 2 Al", "height_over_those_Å": 0.55, "Bader_charge_e": -0.91, "Löwdin_charge_e": -0.46, "F–Al": {"length_Å": 1.819, "range_Å": [1.73, 1.94], "ICOHP_eV": -5.02, "ICOBI": 0.37}}, {"atoms": "3 F, bonded to 1 Al", "height_over_those_Å": 0.82, "Bader_charge_e": -0.87, "Löwdin_charge_e": -0.54, "F–Al": {"length_Å": 1.648, "ICOHP_eV": -7.69, "ICOBI": 0.63}}, {"atoms": "2 F, bonded to 2 Al, with at least one of those over 0.6 Å above it", "height_over_those_Å": 0.15, "Bader_charge_e": -0.9, "Löwdin_charge_e": -0.47, "F–Al": {"length_Å": 1.887, "range_Å": [1.83, 1.98], "ICOHP_eV": -4.59, "ICOBI": 0.33}}], "lowest_and_highest_added_atom_over_the_starting_top_Å": [-1.16, 3.73], "mean_distance_to_the_nearest_like_added_atom_Å": {"F": 2.44}, "the_surface's_atoms": [{"atoms": "6 Al, bonded to 1 F of the added atoms", "rise_Å": -0.02, "Bader_charge_e": [2.49, 2.53], "change_of_Löwdin_charge_e": 0.1, "back_bonds_an_atom": {"before": 3.8, "kept": 3.2, "broken": 0.7}, "kept_back_bonds": {"to": "N", "length_Å": [1.868, 1.878], "ICOHP_eV": [-5.84, -5.76], "ICOBI": [0.642, 0.618]}}, {"atoms": "2 Al, bonded to 2 F of the added atoms", "rise_Å": 0.36, "Bader_charge_e": [2.47, 2.55], "change_of_Löwdin_charge_e": 0.13, "back_bonds_an_atom": {"before": 3.5, "kept": 2.5, "broken": 1.0, "new": {"N": 0.5}}, "kept_back_bonds": {"to": "N", "length_Å": [1.856, 1.95], "ICOHP_eV": [-5.95, -4.95], "ICOBI": [0.679, 0.52]}}, {"atoms": "2 Al, bonded to 3 F of the added atoms", "rise_Å": 0.03, "Bader_charge_e": [2.5, 2.57], "change_of_Löwdin_charge_e": 0.19, "back_bonds_an_atom": {"before": 4.0, "kept": 2.0, "broken": 2.0}, "kept_back_bonds": {"to": "N", "length_Å": [1.911, 1.884], "ICOHP_eV": [-5.24, -5.96], "ICOBI": [0.559, 0.619]}}, {"atoms": "1 lifted Al, bonded to 3 F of the added atoms", "rise_Å": 1.71, "Bader_charge_e": [2.43, 2.59], "change_of_Löwdin_charge_e": 0.3, "back_bonds_an_atom": {"before": 3.0, "kept": 1.0, "broken": 2.0}, "kept_back_bonds": {"to": "N", "length_Å": [1.761, 1.852], "ICOHP_eV": [-7.38, -5.85], "ICOBI": [0.972, 0.63]}}, {"atoms": "2 lifted Al, bonded to 4 F of the added atoms", "rise_Å": 2.22, "Bader_charge_e": [2.43, 2.61], "change_of_Löwdin_charge_e": 0.33, "back_bonds_an_atom": {"before": 3.0, "kept": 0.0, "broken": 3.0, "new": {"N": 1.0}}}, {"atoms": "1 lifted Al, bonded to 6 F of the added atoms", "rise_Å": 2.56, "Bader_charge_e": [2.43, 2.64], "change_of_Löwdin_charge_e": 0.37, "back_bonds_an_atom": {"before": 3.0, "kept": 0.0, "broken": 3.0}}], "broken_back_bonds_in_the_cell": 21}, "levels_eV": {"about": "The edges are the highest filled and lowest empty levels on the mesh, from the vacuum over the top face. The whole slab's are often states of its untreated back, so the upper half's take only levels with a third or more of their weight above about the starting slab's middle, and can jump by 1 eV or more as a level crosses that share. They are a thin slab's, which may be surface states, and aren't the bulk's ionisation energy or electron affinity.", "edges": {"r²SCAN+rVV10": {"before": {"whole_slab": [-5.83, -2.68], "upper_half": [-5.83, -2.68]}, "after": {"whole_slab": [-7.02, -4.84], "upper_half": [-7.02, -3.76]}}, "HSE06": {"before": {"whole_slab": [-6.3, -2.43], "upper_half": [-6.3, -2.43]}, "after": {"whole_slab": [-7.68, -4.74], "upper_half": [-7.68, -3.26]}}}, "rise_of_the_vacuum_level_over_the_held_atoms'_potential": {"r²SCAN+rVV10": 2.28, "RPBE": 2.25, "rev-vdW-DF2": 2.17, "HSE06": 2.42}}, "other_structures": {"others_that_r²SCAN+rVV10_relaxed_to_within_0.01_to_0.2_eV_a_cell": 0}, "structure": {"about": "Relaxed in r²SCAN+rVV10, in Cartesian Å, and without its 48 deepest atoms.", "cell": [[10.556, 0.0, 0.0], [-4.685, 8.773, 0.0], [0.0, 0.0, 28.0]], "added": ["F -0.11 4.76 14.59", "F 3.53 3.01 14.00", "F 7.79 4.64 13.78", "F -1.27 6.86 13.59", "F 5.95 2.88 13.44", "F 5.37 0.51 13.12", "F 2.93 0.72 13.03", "F -1.23 3.39 12.64", "F 7.88 1.42 12.53", "F -3.58 7.62 12.45", "F 0.32 5.60 12.02", "F 1.95 7.57 11.80", "F -2.05 5.55 11.63", "F 1.48 0.48 10.65", "F 2.23 5.72 10.39", "F -0.53 4.21 10.28", "F 4.72 4.57 9.77", "F 7.21 5.97 9.69"], "others": ["Al -0.96 5.10 13.22", "Al 4.36 2.01 12.99", "Al 7.51 3.24 12.76", "N 5.04 5.73 12.44", "Al -1.95 7.88 12.37", "N 1.47 3.23 12.16", "N 4.89 6.57 11.71", "Al 5.49 0.15 11.34", "N 4.52 1.94 11.13", "N 1.72 3.13 11.07", "N -0.86 8.19 10.91", "N 7.19 3.28 10.90", "N 4.67 7.46 10.87", "Al 8.01 1.57 10.75", "Al 0.43 5.70 10.16", "Al 3.13 1.14 10.14", "Al 2.89 7.40 10.13", "Al 5.56 2.98 10.09", "Al -2.30 4.52 10.08", "N 6.83 0.35 9.99", "Al 10.47 0.02 9.99", "N 9.55 1.51 9.91", "N 2.08 2.91 9.91", "N -0.49 7.21 9.85", "N 3.39 6.85 8.30", "N 3.09 0.87 8.26", "N 5.73 2.46 8.26", "Al -1.18 2.21 8.25", "N 8.46 3.92 8.25", "N 0.69 5.31 8.24", "N -4.39 8.23 8.24", "Al 1.56 3.65 8.20", "Al 6.61 0.77 8.20", "Al -0.73 7.94 8.18", "Al 4.26 5.19 8.15", "Al 7.03 6.60 8.06", "Al 1.40 0.74 7.37", "Al 4.11 2.19 7.36", "Al 4.47 8.09 7.35", "Al 1.76 6.59 7.35", "Al -0.96 5.11 7.35", "Al 6.84 3.67 7.34", "N 3.21 3.87 7.34", "N 0.48 2.40 7.33", "N 5.91 5.34 7.30", "N 8.27 0.98 7.30", "N 0.89 8.26 7.29", "N -1.88 6.77 7.27"]}, "run_times": ["r²SCAN+rVV10 relaxation of the starting surface in our DFT code, with other functionals' single points (96 atoms): 544 s on 16 vCPUs (Intel Xeon).", "r²SCAN+rVV10 relaxations of a gas in our DFT code, with other functionals' single points, 5 runs (1 to 4 atoms): 29 to 1,851 s each on 8 vCPUs (AMD EPYC).", "relaxations with the treatment undone, on the learned potential PET-MAD-S (1.6): 17 s on 16 vCPUs (Intel Xeon 6975P-C).", "HSE06 single points in our DFT code, from r²SCAN+rVV10's states, 2 runs (96 to 114 atoms): 525 to 915 s each on 32 vCPUs (AMD EPYC 9755).", "basin hopping on the learned potentials PET-MAD-XS and PET-MAD-S (1.6), 4 runs (114 atoms): 3,356 to 3,630 s each on 16 vCPUs (AMD EPYC, Intel Xeon).", "random changes to structures, with no calculation, 2 runs: 7 to 10 s each on 4 vCPUs (AMD EPYC, Intel Xeon).", "relaxations with a learned potential, and not DFT, 5 runs (114 atoms): 1 to 50 s each on one shared H100.", "r²SCAN+rVV10 relaxations of a coverage's candidates in our DFT code, with other functionals' single points, 2 runs (114 atoms): 590 to 1,801 s each on 16 vCPUs (AMD EPYC, Intel Xeon).", "r²SCAN+rVV10 relaxations of the surfaces that products leave behind, in our DFT code, with other functionals' single points (110 atoms): 355 s on 16 vCPUs (AMD EPYC)."]}